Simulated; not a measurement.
{"formula": "Li3NdBi2S6", "space_group": "C2/m", "property": "band gap", "method": {"name": "HSE06, without phonons or spin–orbit coupling, but for the values that name the coupling", "program": "Our DFT code (and our DFT code for the ground state's spin–orbit coupling)", "known_error": "In our tests on 56 compounds of Tl, Pb or Bi, HSE06 without spin–orbit coupling missed the measured gap by 0.5 eV on average, and was usually too wide."}, "notes": ["HSE06's band edges were sought on its k-mesh, at points where the ground state's bands lie at or near their edges, and where its own levels pointed to a narrower gap. So a place that symmetry doesn't fix is usually taken from those bands, and is only rough.", "Real 4f levels can lie within the gap, and absorb light below it.", "In our tests on 16 gaps under 4 eV, HSE06 with the coupling was 0.2 eV narrower than measured on average, and it can be 1 eV narrower in an ionic crystal.", "Coordinates of k are in the reciprocal axes of the conventional cell.", "The remaining notes are on the crystal's structure and ground state.", "Nd is calculated as trivalent, with its 4f electrons held in the core, so their moment and levels are left out. Its PAW file is pslibrary's, regenerated with an added f projector that was set by agreement with VASP."], "values": {"band_gap_eV": 2.72, "gap_type": "indirect", "valence_top_at": "zone-boundary point k = (0, 1, 0)", "conduction_bottom_at": "near k = (0, 0, 0.2)", "least_direct_gap_eV": 2.9, "least_direct_gap_at": "zone-boundary point k = (0, 1, 0)", "band_gap_with_spin_orbit_eV": 2.04, "least_direct_gap_with_spin_orbit_eV": 2.34}, "structure": {"cell": {"a": 6.921, "b": 12.034, "c": 6.681, "beta": 109.8}, "sites": [["Li", "2a", 0, 0, 0], ["Li", "4g", 0, 0.3177, 0], ["Nd", "2d", 0, 0.5, 0.5], ["Bi", "4h", 0, 0.1652, 0.5], ["S", "4i", 0.2474, 0, 0.7586], ["S", "8j", 0.2472, 0.1675, 0.2406]], "relaxed_in": "r²SCAN", "starting_structure": "a calculated one from the Alexandria database"}, "ground_state": {"method": "r²SCAN", "program": "Our DFT code, and our DFT code for spin–orbit coupling", "energy_above_hull_meV_per_atom": 7, "band_gap_eV": 2.43, "band_gap_with_spin_orbit_eV": 1.75, "magnetic_order_without_4f_moments": "none"}, "notes_on_the_results": {"notes": ["The gap with spin–orbit coupling is HSE06's, less the 0.68 eV that the coupling takes from the gap in r²SCAN on this structure. That is only an estimate. The least direct gap with it is estimated in the same way. HSE06 itself wasn't run with the coupling, which the build that ran it can't add with 4f electrons in the core.", "The remaining notes are on the crystal's structure and ground state.", "The earlier builds can't add it with PAW files that hold 4f electrons in the core. The two runs' gaps are 1.75 eV with the coupling and 2.43 eV without it, and the gap that is given adds that change to the ground state's own."]}, "run_times": {"this_property": ["Our DFT code, HSE06 single point with band energies (12 atoms, 36 k-points, bands at 6 k-points): 94 s on 16 vCPUs (Intel Xeon)."]}}